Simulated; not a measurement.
{"material": "A free film of monoclinic (P2₁/c) ZrO2 with (-111) faces, 3 layers of cations thick, with its lattice free, bare", "series": ["A free film of monoclinic (P2₁/c) ZrO2 with (-111) faces, 3 layers of cations thick, bare. What changes is the strain.", "A free film of monoclinic (P2₁/c) ZrO2 with (-111) faces, with its lattice free, bare. What changes is the thickness.", "A free film of a compound in the phase monoclinic (P2₁/c) with (-111) faces, 3 layers of cations thick, with its lattice free, bare. What changes is the compound.", "A free film of ZrO2 with faces that come from the fluorite cube's {111}, 3 layers of cations thick, with its lattice free, bare. What changes is the phase and its face."], "method": "Plane-wave PAW DFT in VASP 6.6.1, with static nuclei and a 600 eV cutoff, on a neutral periodic film of Zr12O24 with 14 Å of vacuum and a dipole correction. It was cut from the crystal's r²SCAN+rVV10 structure (indexed on a cell of 5.130, 5.234 and 5.291 Å at 90.0°, 99.1° and 90.0°), with a face of 6.760 × 7.328 Å at 63.6°. Energies are on a 1×2 k-mesh that is shifted off Γ. Levels are on a 2×2 one with Γ, which can miss a band's edge, and so are HSE06's energies, as differences from r²SCAN+rVV10's. One-shot HSE06 is HSE06's energy and levels on r²SCAN+rVV10's orbitals, without self-consistency. There is no vibrational energy, substrate or electrode. It began as the film that was found at that lattice with the help of the learned potential PET-MAD, whose search is in its own record, and r²SCAN+rVV10 then relaxed its atoms and its face's cell, with steps from PET-MAD. Areas are those before that, and its bonds are compared with the crystal's with that strain undone. Every atom was free, with no symmetry. The other functionals' values are single points on that structure and on its crystal's. By our own marks, a film keeps its phase if at most a twentieth of its middle layers' bonds break, as few are new, and as vectors they lie within 0.42 Å of the crystal's on average. A bond that moves by over 1.2 Å counts as broken.", "known_errors": ["r²SCAN+rVV10's bare surface energies, as means over Wulff shapes, against 17 measured on oxides, nearly all by calorimetry on powders: 28% off on average (our mark is 25%), and 7 are too large in size; the changes between them are 79% off (mark 50%), and 37 of 49 go the right way. This missed our marks. The measurements disagree too: monoclinic ZrO2 has 3.45 J/m² by its heat of solution (Radha et al., 2009), and 1.93 by that of adsorbing water (Drazin and Castro, 2015).", "r²SCAN+rVV10's shifts of the outer atoms, against 18 from diffraction on TiO2, Al2O3, MgO and ZnO: 64% off on average (our mark is 40%), and 12 are too large in size; 16 of 18 have the right sign. This missed our marks.", "The crystals' ionisation energies in HSE06, one-shot or self-consistent, against 9 from photoemission on oxides and GaN: 7% off on average (our mark is 10%), and 3 are too large in size; the changes between them are 71% off (mark 50%), and 24 of 27 go the right way. This missed our marks.", "A search with twice the effort, from another seed, found a lower form, by over 0.02 J/m², in 0 of 40 bare films that keep their phase. The largest gain was 0.00 J/m², or 0% of their mean surface energy.", "The records give the forms so found, but a film with no such start may have missed as much.", "In PBEsol, Quantum ESPRESSO's energies for each area differ from VASP's by 1.1% on average, in 82 of our bare films.", "On average over the 319 of our bare ZrO2 films that had both, one-shot HSE06 differs from self-consistent HSE06 by 0.2% in the energy for each area, +0.05 eV (+0.6%) in the ionisation energy and +0.12 eV (+2.4%) in the gap."], "thickness_at_the_crystal's_density_nm": 0.95, "r²SCAN+rVV10_phase": "Of the 50 bonds that its middle has as cut, it has broken 0, and it has made 0 new. As vectors they lie 0.10 Å from the crystal's. The coordination there is 6.8. So it keeps its phase.", "energies": {"about": "The film's energy over that of its crystal, for the area of its two faces, so it's their mean.", "surface_energy_J_per_m2": {"r²SCAN+rVV10": 1.312, "r²SCAN": 1.106, "PBEsol": 1.018, "LDA": 1.19, "one-shot HSE06": 0.991, "HSE06": 0.99, "spread_as_percent_of_the_main_value": 25}, "the_compound's_usual_phase": "monoclinic (P2₁/c)", "the_film's_energy_over_that_phase's_crystal_meV_per_cation": {"r²SCAN+rVV10": 605.9, "r²SCAN": 510.7, "PBEsol": 470.0, "LDA": 549.5, "one-shot HSE06": 457.7, "HSE06": 457.3}}, "r²SCAN+rVV10_stress": {"principal_strains_percent": [-0.5, -2.32], "energy_gained_by_freeing_the_lattice_meV_per_cation": 21.9}, "levels_eV": {"the_top's_vacuum_over_the_bottom's": {"r²SCAN+rVV10": 0.0, "r²SCAN": 0.0, "PBEsol": 0.0, "LDA": 0.0, "HSE06": 0.0}, "about_the_edges": "Against the vacuum beside each face. The film's own edges are its last filled and first empty levels, wherever in the film they lie. The crystal's edges are those of the bulk, placed by the mean potential at the middle layers' cations, so they leave out surface states and confinement.", "the_film's_own_edges": {"r²SCAN+rVV10": {"top": {"ionisation_energy": 6.93, "electron_affinity": 2.85}, "bottom": {"ionisation_energy": 6.93, "electron_affinity": 2.85}, "gap": 4.08}, "one-shot HSE06": {"top": {"ionisation_energy": 7.68, "electron_affinity": 2.42}, "bottom": {"ionisation_energy": 7.68, "electron_affinity": 2.42}, "gap": 5.26}, "HSE06": {"top": {"ionisation_energy": 7.63, "electron_affinity": 2.47}, "bottom": {"ionisation_energy": 7.63, "electron_affinity": 2.47}, "gap": 5.16}}, "the_crystal's_edges": {"r²SCAN+rVV10": {"top": {"ionisation_energy": 7.16, "electron_affinity": 3.01}, "bottom": {"ionisation_energy": 7.16, "electron_affinity": 3.01}, "gap": 4.15}, "one-shot HSE06": {"top": {"ionisation_energy": 7.89, "electron_affinity": 2.57}, "bottom": {"ionisation_energy": 7.88, "electron_affinity": 2.57}, "gap": 5.31}, "HSE06": {"top": {"ionisation_energy": 7.85, "electron_affinity": 2.63}, "bottom": {"ionisation_energy": 7.85, "electron_affinity": 2.63}, "gap": 5.22}}}, "r²SCAN+rVV10_structure": {"about": "Coordinations are Hoppe's effective ones, with their weighted bond lengths. An anion's charge is Bader's, with its hydrogens'. A face's anions are those down to 1.2 Å under its outer layer of cations.", "space_group_within_0.05_A": "P-1", "its_cut_leaves_two_like_faces": true, "the_crystal": {"coordination": 6.7, "bond_A": 2.143, "bader_charge_e": 2.68, "anions": ["4 O on 3 cations at 2.10 Å, -1.31 e", "4 O on 4 cations at 2.21 Å, -1.36 e"]}, "layers_of_cations_from_the_top": {"coordination": [5.9, 6.8, 5.9], "bond_A": [2.112, 2.134, 2.112], "bader_charge_e": [2.64, 2.68, 2.64]}, "spacings_between_them_A": [3.209, 3.209], "their_changes_from_the_crystal's_percent": [1.5, 1.5], "each_face's_anions_and_any_foreign_ones_inside": {"top": ["1 O on 2 cations at 1.97 Å, -1.20 e", "4 O on 3 cations at 2.13 Å, -1.33 e", "2 O on 4 cations at 2.19 Å, -1.36 e"], "bottom": ["1 O on 2 cations at 1.97 Å, -1.20 e", "4 O on 3 cations at 2.13 Å, -1.33 e", "2 O on 4 cations at 2.19 Å, -1.36 e"]}, "cell_A": [[6.605, 0.017, 0.0], [3.198, 6.539, 0.0], [0.0, 0.0, 22.9]], "fractional_positions": {"O": "0.3881 0.9509 0.6943; 0.7621 0.0846 0.6759; 0.2947 0.5972 0.6715; 0.9974 0.2670 0.6570; 0.7237 0.6274 0.6408; 0.4068 0.2715 0.6085; 0.9582 0.7975 0.5990; 0.3051 0.9336 0.5840; 0.7061 0.3353 0.5564; 0.0641 0.4476 0.5398; 0.6137 0.9786 0.5289; 0.3072 0.6224 0.5115; 0.0210 0.0023 0.4885; 0.7144 0.6461 0.4711; 0.2640 0.1773 0.4602; 0.6220 0.2894 0.4436; 0.0228 0.6914 0.4160; 0.3698 0.8275 0.4010; 0.9213 0.3534 0.3915; 0.6042 0.9976 0.3592; 0.3307 0.3580 0.3431; 0.0332 0.0278 0.3285; 0.5660 0.5403 0.3241; 0.9400 0.6740 0.3057", "Zr": "0.1272 0.9404 0.6555; 0.6405 0.3834 0.6437; 0.0809 0.4929 0.6310; 0.5918 0.9428 0.6303; 0.4251 0.3092 0.5159; 0.9439 0.7647 0.5047; 0.3844 0.8601 0.4953; 0.9029 0.3155 0.4841; 0.7361 0.6822 0.3697; 0.2470 0.1322 0.3690; 0.6877 0.2414 0.3563; 0.2009 0.6845 0.3445"}}, "run_times": ["a crystal's r²SCAN+rVV10 relaxation in VASP, with steps from PET-MAD (12 atoms): 274 s on 16 vCPUs (AMD EPYC).", "a search of the faces with the learned potential PET-MAD, 2 runs (36 atoms): 150 to 169 s each on 16 vCPUs (AMD EPYC, Intel Xeon).", "a film's r²SCAN+rVV10 relaxation in VASP, with steps from PET-MAD, 2 runs (36 atoms): 400 to 787 s each on 16 vCPUs (AMD EPYC, Intel Xeon).", "relaxations with the learned potential PET-MAD, 2 runs (36 atoms): 34 to 58 s each on 8 vCPUs (AMD EPYC, Intel Xeon).", "a film's single points in VASP, in r²SCAN+rVV10, r²SCAN, PBEsol and the LDA, with Bader's charges by critic2 (36 atoms): 620 s on 16 vCPUs (Intel Xeon).", "a film's one-shot HSE06 single point in VASP, after one in r²SCAN+rVV10 (36 atoms): 460 s on 16 vCPUs (AMD EPYC).", "a film's HSE06 single point in VASP, after one in r²SCAN+rVV10 (36 atoms): 2,192 s on 32 vCPUs (AMD EPYC).", "a crystal's single points in VASP, in r²SCAN+rVV10, r²SCAN, PBEsol and the LDA, with Bader's charges by critic2 (12 atoms): 253 s on 8 vCPUs (AMD EPYC).", "a crystal's one-shot HSE06 single point in VASP, after one in r²SCAN+rVV10, 2 runs (12 atoms): 197 to 276 s each on 8 vCPUs (AMD EPYC).", "a crystal's HSE06 single point in VASP, after one in r²SCAN+rVV10, 2 runs (12 atoms): 1,028 to 1,148 s each on 32 vCPUs (AMD EPYC).", "a crystal's single points in VASP, in r²SCAN+rVV10, r²SCAN, PBEsol and the LDA, with Bader's charges by critic2 (12 atoms): 179 s on 16 vCPUs (AMD EPYC)."]}